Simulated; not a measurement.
{"formula": "RbBe2P3O10", "space_group": "C2/c", "property": "point defect", "of": {"defect": "Al on Be's site"}, "method": {"name": "DD-RSH-CAM supercell at one k-point, with the atoms held where r²SCAN left them after a search in PBEsol, and corrected for its size", "program": "VASP 6.6.1, with our DFT code for the band gap and the permittivities, and pydefect 0.10.1 for the correction", "known_error": "Seventeen donors' levels were 0.19 eV from measured ones on average, but the six deeper than 0.1 eV were 0.4 off and the worst 1.7."}, "notes": ["Charges from +1 to −1 were calculated, in a supercell of 128 atoms whose images lie 12.2 Å apart. There, at one mean-value k-point, away from Γ, VASP relaxed 13 defect structures with PBEsol, and then, with r²SCAN, the best at each charge that the defect held. A relaxation stops, often at its first step in the second functional, once it is predicted to gain under 4 meV more in the first or 8 meV in the second, and that gain is counted. One that runs out of steps may have up to 50 meV left. The size correction (after Kumagai and Oba) uses a static permittivity of 4.7 to 6.1 by axis.", "Only the nearest neighbours are listed, so longer bonds may be left out.", "In our tests on nine oxides of Zn, Cd or main-group metals, DD-RSH-CAM's gap was always wider than the measured one, by 0.7 eV on average. So this gap may be too wide, and levels may lie nearer one edge or both than is given.", "The remaining notes are on the crystal's structure and ground state.", "The gap in r²SCAN is typically 20 to 30% too narrow, by our tests."], "caution": "Some of these results are doubtful; see the notes after them.", "structure": {"cell": {"a": 12.213, "b": 8.715, "c": 8.956, "beta": 117.4}, "sites": [["Rb", "4e", 0, 0.2001, 0.25], ["Be", "8f", 0.2438, 0.0438, 0.0623], ["P", "4e", 0, 0.6188, 0.25], ["P", "8f", 0.1828, 0.1849, 0.7467], ["O", "8f", 0.0486, 0.2709, 0.6523], ["O", "8f", 0.106, 0.4727, 0.8763], ["O", "8f", 0.1707, 0.0675, 0.8625], ["O", "8f", 0.1955, 0.115, 0.6018], ["O", "8f", 0.2246, 0.1893, 0.1629]], "relaxed_in": "r²SCAN", "starting_structure": "a measured one from the Crystallography Open Database"}, "values": {"host_band_gap_eV": 10.8, "stable_charges": [1, -1], "transition_levels": [{"charges": "+1/-1", "above_valence_band_eV": 7.69, "below_conduction_band_eV": 3.11}]}, "ground_state": {"method": "r²SCAN", "program": "our DFT code", "energy_above_hull_meV_per_atom": 0, "magnetic_order": "none"}, "notes_on_the_results": {"notes": ["VASP then ran DD-RSH-CAM on three of the defect's structures and on the perfect cell, with the atoms held. Those are the states that were stable in r²SCAN or might become so, and the hybrid hasn't tested any other charge. The valence-band top is the perfect cell's highest level, moved by r²SCAN's step from its k-point to the true top, and the gap of 10.8 eV is DD-RSH-CAM's by our DFT code. DD-RSH-CAM's share of exact exchange falls from 100% at short range to 44% at long range, which is the inverse of the crystal's electronic permittivity, and is half way between at 0.3 Å.", "As the Fermi level rises through the gap, the defect's charge goes from +1 to −1. (+1/−1) lies 7.69 eV above the valence-band top and 3.11 eV below the conduction-band bottom. It takes more than one electron at once (negative U), and there the charge 0 lies 1.35 eV higher.", "Counting from the valence-band top, the study from r²SCAN's energies, in HSE06's gap of 7.6 eV, has (+1/−1) at 5.34 eV. That puts (+1/−1) 2.26 eV below HSE06's conduction-band bottom.", "At a charge of +1, it has 4 O at 1.72 to 1.76 Å, where Be had 4 O at 1.60 to 1.66 Å. At a charge of −1, it has 4 O at 1.70 to 1.77 Å, where Be had 4 O at 1.60 to 1.66 Å, and lies 0.3 Å off the site, and one O atom has moved 1.3 Å away from the defect's site.", "At a charge of −1, DD-RSH-CAM leaves a force of 1.7 eV/Å, net of any in the perfect cell, on an atom, so that state might gain up to some tenths of an eV by relaxing."]}, "run_times": {"this_property": ["Our DFT code, r²SCAN DFPT permittivity and Born charges with their ground state (32 atoms, 3×3×3 k-mesh, further k-points of its own for the field's response): 19 s on 16 vCPUs (AMD EPYC).", "Our DFT code, RPA@r²SCAN dielectric matrix at one q-point with its ground state (32 atoms, 1 k-point, 1,765 empty bands, 150 eV screening cutoff): 73 s on 16 vCPUs (Intel Xeon).", "Our DFT code, DD-RSH-CAM single point (32 atoms, 16 k-points): 2.8 min on 16 vCPUs (Intel Xeon).", "Our DFT code, DD-RSH-CAM's screened stand-in single point with band energies (32 atoms, 16 k-points, bands at 1 k-point): 67 s on 16 vCPUs (AMD EPYC).", "Our DFT code, r²SCAN single point (32 atoms, 3×3×3 k-mesh): 12 s on 4 vCPUs (AMD EPYC).", "Our DFT code, HSE06 single point with band energies (32 atoms, 16 k-points, bands at 1 k-point): 68 s on 16 vCPUs (AMD EPYC).", "Our DFT code, r²SCAN single point with band energies (32 atoms, 48 k-points, bands at 4 k-points): 10 s on 16 vCPUs (AMD EPYC).", "Our DFT code, r²SCAN DFPT Γ-point phonons, permittivity and Born charges with their ground state (32 atoms, 3×3×3 k-mesh, further k-points of its own for the field's response): 52 s on 16 vCPUs (AMD EPYC).", "pydefect, finite-size charge corrections, 14 runs: 2 to 4 s each on 4 vCPUs, summing to 38 s.", "Its runs, timed or not, include those on the perfect crystal, and the semilocal search for the defect's structures."]}}